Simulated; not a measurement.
{"formula": "Cr2ZrTaO8", "space_group": "Cmmm", "property": "magnetic moments under pressure", "method": {"name": "r²SCAN+U (U = 1 eV on Cr), from cells of slightly less and more volume with the shape and atoms relaxed, at 0 K", "program": "dft", "known_error": "In our tests of r²SCAN on three strongly magnetic metals, the net moment's fall with pressure was within 12% of the measured one in two of them, but three times too small in YFe₂, and in 29 crystals whose d ln m/d ln V was 1 or more, another meta-GGA found no magnetic order in half, and typically differed by a factor of two in the rest."}, "notes": ["The values leave out spin–orbit coupling.", "The remaining notes are on the crystal's structure and ground state.", "r²SCAN+U can choose the wrong magnetic order, or give one to a crystal that really has none."], "caution": "The crystal's structure or ground state is in some doubt; see the notes after the results.", "values": {"log_moment_slope_with_log_volume": 0.68, "hydrostatic_bulk_modulus_GPa": 225}, "structure": {"cell": {"a": 6.554, "b": 6.544, "c": 6.169}, "sites": [["Cr", "4k", 0, 0, 0.2503], ["Zr", "2b", 0.5, 0, 0], ["Ta", "2c", 0.5, 0, 0.5], ["O", "4g", 0.1835, 0, 0], ["O", "4h", 0.1935, 0, 0.5], ["O", "8n", 0, 0.2989, 0.2623]], "relaxed_in": "r²SCAN+U (U = 1 eV on Cr)", "starting_structure": "a calculated one from the Alexandria database"}, "ground_state": {"method": "r²SCAN+U", "program": "dft", "energy_above_hull_meV_per_atom": 71, "magnetic_order": "ferromagnetic"}, "notes_on_the_results": {"notes": ["With 2% less and more volume (steps of 0.02 in ln V), and the shape and atoms relaxed, in the same magnetic order, the pressure changes by +4.71 and −4.27 GPa, which is a bulk modulus of 225 GPa. Each 1% of volume changes a by 0.38%, b by 0.41% and c by 0.22%.", "The integral of the spin density's size, which is 0.50 μB per atom, changes by −1.32% when squeezed and by +1.40% when stretched, so d ln m/d ln V is 0.68. The net moment doesn't change.", "The remaining notes are on the crystal's structure and ground state.", "The ground state's Fermi level lies about 0.6 eV below a gap of about 1.0 eV, with 1 hole between them for every 12 atoms.", "The crystal comes out as a metal with its U, which suits insulators: a U favours moments, and an order of charges or orbitals that would open a gap can be missed."]}, "run_times": {"this_property": ["r²SCAN+U relaxation in a fixed cell, 6 runs (12 atoms, 640 k-points, spin-polarised): from 31 s (1 step) to 61 s (5 steps) on 16 vCPUs (Intel Xeon), summing to 4.3 min."]}}